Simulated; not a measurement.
{"formula": "Ba3Bi2RuO9", "space_group": "P-3c1", "property": "altermagnetism and spin splitting", "method": {"name": "r²SCAN", "program": "dft", "known_error": "Its classing of a given order agreed with a second analysis for all 137 antiferromagnets in our tests, so it is as sure as the calculated order and structure."}, "notes": ["These values belong to the calculated collinear order, which may well not be the real one, and another order would have others.", "The values leave out spin–orbit coupling.", "The remaining notes are on the crystal's structure and ground state.", "A non-collinear magnetic order, of which none was calculated, may be lower.", "Without a U, r²SCAN can turn an insulating oxide or halide with moments into a metal.", "The magnetic orders were compared without spin–orbit coupling, which is strong on Ru, and can change which is lowest.", "r²SCAN can give a metal moments that are too large, or that the real one lacks, and can choose the wrong order."], "structure": {"cell": {"a": 6.08, "c": 14.704}, "sites": [["Ba", "2a", 0, 0, 0.25], ["Ba", "4d", "1/3", "2/3", 0.0805], ["Bi", "4d", "1/3", "2/3", 0.3362], ["Ru", "2b", 0, 0, 0], ["O", "6f", 0.4565, 0, 0.25], ["O", "12g", 0.1011, 0.303, 0.9237]], "relaxed_in": "r²SCAN", "starting_structure": "a calculated one from the Open Quantum Materials Database"}, "values": {"is_altermagnet": false, "largest_spin_moment_within_a_sphere_μB": 1.63, "best_other_order_less_best_altermagnet_meV_per_magnetic_atom": -7.1}, "ground_state": {"method": "r²SCAN", "program": "dft", "energy_above_hull_meV_per_atom": 20, "magnetic_order": "antiferromagnetic"}, "notes_on_the_results": {"notes": ["In the calculated order, spins are opposed in 2/3 of the Ru–Ru pairs at 6.08 Å and in all at 7.35 Å. The real crystal's pattern can be another.", "It isn't an altermagnet, since a translation takes one spin's atoms to the other's, which makes the two spins' bands the same at every k-point. Of the orders that were searched, the best altermagnet lies 7.1 meV per Ru higher. That compares the best order of each sort on the structure and k-points of the search's rougher runs, and so leaves out what each gains by relaxing.", "The remaining notes are on the crystal's structure and ground state.", "Another structure of this formula, one from the Materials Project in space group P-1, lies 18 meV per atom below the crystal."]}}